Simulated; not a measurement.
{"formula": "Sr2Ca2Au3", "space_group": "R-3m", "property": "relaxed structure and formation energy", "method": {"name": "r²SCAN", "program": "our DFT code", "known_error": "On alloys and other crystals with few anions or none in our tests, it missed measured formation enthalpies by 0.05 eV per atom and volumes by 1.5% on average. Its competing phases and elements may have used any of our builds. Put on one zero, their energies agreed within 0.13 meV per atom in nine of ten, but about one magnetic run in fifty ended in another state."}, "notes": ["A learned potential took the relaxation's first steps, and DFT finished it. No distortion of lower symmetry was looked for, except any that an order of spins or orbitals brings, so the crystal may be unstable against one.", "The values with spin–orbit coupling rest on a further run, with no atom moved. All the others leave it out. In our tests on six compounds, our DFT code and VASP differed by 0.01 eV per atom on average in the coupling's effect on the formation energy.", "The hull is built from a list of measured and predicted phases of these elements, in the same method. Most of those were relaxed by a learned potential and then loosely by DFT, which in a few left the potential's cell as it was.", "In our tests the cohesive energies of 22 transition metals missed by 0.4 eV per atom on average, and a compound carries its elements' errors in proportion.", "The states at the Fermi level are averaged over about 0.1 eV.", "A label such as Au1 counts that element's sites, in the structure's order.", "The formation energy is relative to fcc Sr (ferromagnetic in r²SCAN, unlike the real metal; the moments lower that metal by about 8 meV per Sr atom), fcc Ca and fcc Au.", "Our list of phases has no other structure of this formula, so none was compared."], "values": {"formation_energy_eV_per_atom": -0.69, "energy_above_hull_meV_per_atom": 81, "cohesive_energy_eV_per_atom": 3.26, "band_gap_eV": 0.0, "states_at_fermi_level_per_eV_per_atom": 0.79, "unenhanced_sommerfeld_coefficient_mJ_per_K2_per_mol_of_atoms": 1.86, "density_g_per_cm3": 6.91, "volume_Å3_per_atom": 29.06, "magnetic_order": "none", "formation_energy_with_spin_orbit_eV_per_atom": -0.701, "band_gap_with_spin_orbit_eV": 0.0, "states_at_fermi_level_with_spin_orbit_per_eV_per_atom": 0.79, "dimensions_of_bonding": 3, "is_polar": false, "nearest_neighbours_Å": {"Ca–Au": 3.11, "Sr–Au": 3.18}, "neighbours": {"Sr": "5 Au (3 at 3.18, 1 at 3.23 and 1 at 3.44 Å), 3 Ca at 3.74 Å and 3 Sr at 3.79 Å", "Ca": "7 Au (1 at 3.11, 3 at 3.14 and 3 at 3.20 Å), 3 Ca at 3.57 Å and 3 Sr at 3.74 Å", "Au1": "6 Ca at 3.14 Å and 2 Sr at 3.23 Å", "Au2": "4 Ca (1 at 3.11 and 3 at 3.20 Å) and 4 Sr (3 at 3.18 and 1 at 3.44 Å)"}, "shortest_distances_of_other_pairs_Å": {"Au–Au": 3.66}, "lowest_mixture_of_other_formulas": [{"formula": "Sr2Ca3Au4", "space_group": "P2_1/c", "share_of_atoms": 0.857, "formation_energy_eV_per_atom": -0.801, "structure_is_from": "Alexandria"}, {"formula": "Sr2Au", "space_group": "Pbca", "share_of_atoms": 0.143, "formation_energy_eV_per_atom": -0.59, "structure_is_by_analogy": true}], "energy_above_that_mixture_meV_per_atom": 81}, "structure": {"cell": {"a": 5.167, "c": 26.395}, "sites": [["Sr", "6c", 0, 0, 0.1225], ["Ca", "6c", 0, 0, 0.3704], ["Au", "3a", 0, 0, 0], ["Au", "6c", 0, 0, 0.2527]], "relaxed_in": "r²SCAN", "before_relaxation": {"source": "a calculated one from the Alexandria database", "space_group": "R-3m", "cell": {"a": 5.202, "c": 26.77}, "sites": [["Sr", "6c", 0, 0, 0.1226], ["Ca", "6c", 0, 0, 0.3704], ["Au", "3a", 0, 0, 0], ["Au", "6c", 0, 0, 0.2519]]}}, "notes_on_the_results": {"notes": ["No lower state came from starting with parallel spins."]}, "run_times": {"relaxation_and_ground_state": ["The learned potential PET-MAD, first guess at the structure, which DFT may not use (7 atoms): 14 s on 4 vCPUs (AMD EPYC).", "Our DFT code, r²SCAN single point, 5 runs (7 atoms): from 14 s (196 k-points, light settings) to 34 s (500 k-points) on 4 vCPUs (Intel Xeon), summing to 2.0 min.", "Our DFT code, r²SCAN relaxation (7 atoms, 196 k-points, 5 steps): 31 s on 4 vCPUs (Intel Xeon).", "Our DFT code, r²SCAN single point with band energies (7 atoms, 256 k-points, bands at 150 k-points): 5 s on 16 vCPUs (AMD EPYC).", "Our DFT code, r²SCAN single point with density of states (7 atoms, 108 k-points, 864-point k-mesh for the density of states): 19 s on 4 vCPUs (Intel Xeon).", "Our DFT code, r²SCAN+SOC single point with density of states (7 atoms, 108 k-points, 864-point k-mesh for the density of states): 29 s on 16 vCPUs (Intel Xeon).", "Together these used 21 vCPU-minutes."]}}